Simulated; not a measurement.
{"formula": "Ta5Cr4Fe", "space_group": "P4/mmm", "property": "magnetocrystalline anisotropy and orbital moments", "method": {"name": "r²SCAN with spin–orbit coupling, in the projected form, by second variation, summed by tetrahedra", "program": "dft", "known_error": "On 20 ferromagnetic metals in our tests, given their measured structures and orders, it had the measured easy direction for 16 and the anisotropy constant within a factor of two for 10, but another order can reverse its sign. r²SCAN has no unique form for spins that can tilt. On 60 random magnets with small cells, in the DFT code but with smearing, older PAW data and coarser k-meshes, the spin–orbit part in its multicollinear form, which we trust less, differed from the projected form's by a median of 21%, and had the other sign for 6. In the projected form, second variation came within 10% of self-consistent runs for 56 of the 58 of those that had both."}, "notes": ["With so heavy an element, second variation can be a third off a self-consistent result.", "The anisotropy is for 0 K, and includes the dipolar energy. We haven't tested the orbital moments against measurements.", "The remaining notes are on the crystal's structure and ground state.", "r²SCAN puts the magnetic metals Cr, Fe and Co too low in energy beside many of their compounds, so one that has been made can seem unstable, most of all where that element is among its competing phases.", "r²SCAN can give a metal moments that are too large, or that the real one lacks, and can choose the wrong order."], "caution": "The crystal's structure or ground state is in some doubt; see the notes after the results.", "values": {"anisotropy_constant_MJ_per_m3": -0.24, "anisotropy_energy_meV_per_magnetic_atom": -0.045, "easy_plane_at_right_angles_to": "c", "direction_is_clear_of_the_k_point_error": false, "orbital_moments_μB": {"spins along c": {"Ta2": -0.029, "Ta3": 0.012, "Cr1": -0.035, "Cr2": -0.035, "Fe": 0.033}, "spins along a": {"Ta2": -0.026, "Ta3": 0.005, "Cr1": -0.033, "Cr2": -0.029, "Fe": 0.025}}}, "structure": {"cell": {"a": 3.081, "c": 15.47}, "sites": [["Ta", "1a", 0, 0, 0], ["Ta", "2g", 0, 0, 0.2022], ["Ta", "2g", 0, 0, 0.4015], ["Cr", "2h", 0.5, 0.5, 0.1013], ["Cr", "2h", 0.5, 0.5, 0.3021], ["Fe", "1d", 0.5, 0.5, 0.5]], "relaxed_in": "r²SCAN", "starting_structure": "a calculated one from the Alexandria database"}, "ground_state": {"method": "r²SCAN", "program": "dft", "energy_above_hull_meV_per_atom": 66, "magnetic_order": "antiferromagnetic", "kind_of_order_is_decided_in_this_method": false}, "notes_on_the_results": {"notes": ["In the calculated order, spins are opposed in all of the Cr2–Fe pairs at 3.06 Å and in none of the Cr1–Cr1 pairs at 3.08 Å. An element's sites are numbered as they come in the structure. The real crystal's pattern can be another.", "Spin–orbit coupling is added to the collinear state by second variation. In r²SCAN the spin moments within atomic spheres are Ta2 ±0.24, Ta3 ±0.03, Cr1 ±1.03, Cr2 ±0.93, Fe ±1.29 μB. The magnetic atoms are taken to be those of Cr1, Cr2 and Fe.", "The spins come out lying in the plane at right angles to c. Along c they cost 0.045 meV per magnetic atom more, so K = −0.243 MJ/m³, to within about 0.157 from the k-points and how they are summed. K is too near its error, so which direction is easier isn't settled.", "In meV per magnetic atom, the energy along a less that along c is made of +0.0229 from spin–orbit coupling in second variation with smearing, −0.0575 from removing the smearing and −0.0099 from the dipolar fields between the atoms (without a sample's shape). Half the change in each element's spin–orbit energy is Ta +0.0820, Cr −0.0102, Fe +0.0046. That splits what two elements cause together equally between them, and would add up to the first part if second order were exact. Here the shares add up to +0.0764, which is far from it, so they are at best a rough guide to which element causes the anisotropy.", "Orbital moments are means over a site's atoms, projected on orthogonalised (Löwdin) atomic orbitals, in second variation, and positive where parallel to the atom's spin.", "The dipolar part is summed over the spin density of the run without spin–orbit coupling. It leaves out each atom's field on itself, taking an atom to be all the points that lie nearest to it. With touching spheres as the atoms, it would be −0.0096 meV per magnetic atom, in place of −0.0099.", "In its projected form, r²SCAN sees the spin density only along the direction that is being tested, so a tilt of the spins away from that direction has no exchange field.", "By the DFT code's own check, second variation's spin–orbit part may be off even in sign, through terms of higher order in the coupling or too coarse a k-mesh.", "The finest k-mesh has 4,374 points. The directions' energies are summed on it by tetrahedra, which have no smearing but converge more slowly with the k-mesh. The density, the spin and orbital moments and the elements' shares have a Gaussian smearing of 0.1 eV. The PAW data and the cutoff, of 561 eV, are the defaults of the DFT code.", "The remaining notes are on the crystal's structure and ground state.", "The magnetic order is undecided, since the lowest states are too close to rank with confidence."]}, "run_times": {"this_property": ["r²SCAN single point (20 atoms, 162 k-points, spin-polarised): 3.8 min on 8 vCPUs (Intel Xeon).", "NumPy and SciPy, dipolar sum over the spin density: 17 s on 8 vCPUs (Intel Xeon).", "r²SCAN single point with force-theorem magnetic anisotropy, continued from the converged state, 3 runs (20 atoms, 162 k-points, spin-polarised): from 6.6 min to 42 min (4,374-point k-mesh for the non-self-consistent bands) on 8 vCPUs (Intel Xeon), summing to 67 min.", "Together these used 9.5 vCPU-hours."]}}